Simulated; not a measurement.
{"what": "Decomposition of CoI2 in the gas", "formula": "CoI2", "about": "The first step by which one uncharged molecule falls into two, in the gas, which competes with atomic layer deposition. Routes of several steps, chains of radicals, reactions between molecules and those on surfaces weren't searched, and any of them can be far faster. The molecule is a precursor, a co-reactant or a possible by-product of a cycle that deposits a conductor, and may never have been made. Formulas show which atoms are joined, and no multiple bonds.", "method": {"program": "The DFT code, in Gaussian basis sets, with all electrons and scalar relativity (X2C), but for the values that are marked as in plane waves.", "search": "The learned potential OrbMol-v2 searched each species' shapes, conformers and spins. It also ranked the breaking of every bond outside a ring, and the usual eliminations, in which an atom or group moves through a ring of up to six to another that then leaves. It sought the saddles of up to six with low products. DFT followed the loss of each ligand from a metal, and what the potential found likeliest of the rest. Retro-ene steps, those that break two bonds of a ring, and most within one alkyl group weren't searched.", "structures": "The lowest few forms of each low spin, and the saddles, were relaxed in PBE0-D3(BJ), which also gave the harmonic vibrations. That used x2c-TZVPPall on C and H, and the energies' basis on other atoms.", "energies": "Single points on those structures, each with a search for lower electronic states, in x2c-TZVPPall (quadruple zeta from K on) with added diffuse functions, and with no counterpoise correction. Open shells are unrestricted, and so is a singlet where that lowers it. Each species has the spin that is lowest in ωB97M-V, which is the main method, and a saddle has the molecule's. ωB97M(2) is a double hybrid, which can fail badly for a partly filled d shell.", "CCSD(T)": "On restricted Hartree–Fock orbitals, in x2c-TZVPPall, plus MP2's change on going to x2c-QZVPPall with added diffuse functions. Hf to Hg instead have cc-pwCVTZ-PP and cc-pwCVQZ-PP, with core potentials. The valence is correlated, with any shells just under it. It isn't extrapolated to a complete basis.", "plane_waves": "Four functionals that are used on metals' surfaces are shown for comparison, and enter no rate. They are PAW single points on the same structures and spins, with 10 Å or more between periodic images, and cutoffs centred on 510 or 570 eV. RPBE has no dispersion, and optB88-vdW is close kin to rev-vdW-DF2, so their agreement shows little.", "thermal_terms": "An ideal gas of rigid rotors with unscaled harmonic vibrations, in one conformer. The entropy of modes under about 100 cm⁻¹ is damped by Grimme's formula. All the methods share these terms, and the spin–orbit shift.", "charges_and_bond_orders": "Intrinsic charges come from the DFT code's own form of intrinsic atomic orbitals, and bond orders are Wiberg–Mayer indices in similar orbitals.", "rates": "A channel with a saddle has transition-state theory's rate, with no tunnelling. One without is a rough ceiling, as no path was calculated: the equilibrium constant, times the rate at which its products would rejoin at every collision of hard spheres 5 Å across. That ceiling and kT/h cap every channel. A barrier to rejoining, a change of spin or the need to line up can make the real rate lower by powers of ten. Each is then slowed to 100 Pa of N2 by Lindemann and Hinshelwood's formula, with strong collisions and harmonic states. They're forward rates alone, and an error of 10 kJ/mol changes one 8-fold at 300 °C. The shared entropies' error can be tenfold too, and isn't in the spread."}, "check_against_measurements": "On 30 measured transition metals' bond enthalpies (nearly all to F, Cl or methyl, and none of them to Zr or Hf), ωB97M-V is off by a mean of 18 kJ/mol (4.8%), and passes the marks that were set beforehand. Those had too few cases like this molecule's fastest channel to check it. Against 5 measured rates of silanes' and aluminium alkyls' eliminations at high pressure, the rates were off by a mean factor of 18.1 in ωB97M-V, 19.8 in PBE0-D3(BJ) and 86.0 in r²SCAN-D4. As free-energy barriers, in ωB97M-V, 8 differences between them of over 0.2 eV (0.68 on average) were 29% off, and 100% had the right sign. So ωB97M-V missed our pass mark (tenfold, with differences under 50% off and 85% right in sign). No transition metal's rate was checked, nor the slowing at low pressure.", "searched": {"starts_of_the_molecule": 14, "channels_ranked_by_the_learned_potential": 2, "saddles_sought": 1, "saddles_that_it_found": 1}, "doubts": ["CoI has a degenerate ground state, whose spin–orbit lowering (about 9 kJ/mol to first order) is treated only roughly, and may be off by half or more. Every method shares that error.", "Co has a degenerate ground state, whose spin–orbit lowering (about 10 kJ/mol to first order) is treated only roughly, and may be off by half or more. Every method shares that error.", "Some of these results are doubtful; see the notes after them."], "channels": [{"reaction": "CoI2 → CoI + I", "how": "a ligand leaves the metal", "products_less_the_molecule": {"enthalpy_at_298_K_kJ_per_mol": {"ωB97M-V": 261.8, "PBE0-D3(BJ)": 285.6, "r²SCAN-D4": 294.9, "ωB97M(2)": 275.4, "CCSD(T)": 298.7}, "agreement": "They agree on its sign, and span 37 kJ/mol, or 14% of ωB97M-V's.", "the_same_in_plane_waves": {"rev-vdW-DF2": 281.1, "r²SCAN+rVV10": 296.1, "optB88-vdW": 276.5, "RPBE": 261.6}, "spin–orbit_shift_within_those_kJ_per_mol (self-consistent two-component PBE0's)": -31.5, "PBE0-D3(BJ)_entropy_at_298_K_and_1_bar_J_per_mol_K": 122}, "ceiling_on_the_forward_rate_at_300_°C": {"log10_per_s_in_100_Pa_of_N2": {"ωB97M-V": -12.9, "PBE0-D3(BJ)": -14.9, "r²SCAN-D4": -15.7, "ωB97M(2)": -14.1, "CCSD(T)": -16.1}, "in_ωB97M-V": {"at_high_pressure": {"log10_per_s": -7.7, "Arrhenius_energy_kJ_per_mol": 263, "log10_of_the_prefactor_per_s": 16.3}, "log10_of_the_share_of_10_Pa_of_this_reactant_that_this_step_alone_would_split_at_equilibrium": -6.6}}}, {"reaction": "CoI2 → Co + I2", "how": "an elimination", "products_less_the_molecule": {"enthalpy_at_298_K_kJ_per_mol": {"ωB97M-V": 370.8, "PBE0-D3(BJ)": 389.4, "r²SCAN-D4": 425.1, "ωB97M(2)": 395.7, "CCSD(T)": 377.3}, "agreement": "They agree on its sign, and span 54 kJ/mol, or 15% of ωB97M-V's.", "the_same_in_plane_waves": {"rev-vdW-DF2": 390.1, "r²SCAN+rVV10": 424.6, "optB88-vdW": 385.9, "RPBE": 374.2}, "spin–orbit_shift_within_those_kJ_per_mol (only degenerate radicals' and atoms' first-order lowering)": -3.5, "PBE0-D3(BJ)_entropy_at_298_K_and_1_bar_J_per_mol_K": 118}, "saddle": "The learned potential found a saddle, but neither PBE0-D3(BJ) nor ωB97M-V gave one from it that joins these. It has no rate."}], "these_channels_together": {"conditions": "10 Pa of the vapour in 100 Pa of N2. In ωB97M-V at 300 °C the fastest is CoI2 → CoI + I, which has only a ceiling. It's for single molecules, with no oligomer counted.", "fastest_of_them_at_300_°C": "the same in every method", "log10_of_the_ceiling_on_the_forward_rate_per_s": {"100 °C": {"ωB97M-V": -25.2, "PBE0-D3(BJ)": -28.4, "r²SCAN-D4": -29.7, "ωB97M(2)": -27.1, "CCSD(T)": -30.2}, "200 °C": {"ωB97M-V": -17.7, "PBE0-D3(BJ)": -20.2, "r²SCAN-D4": -21.2, "ωB97M(2)": -19.2, "CCSD(T)": -21.6}, "300 °C": {"ωB97M-V": -12.9, "PBE0-D3(BJ)": -14.9, "r²SCAN-D4": -15.7, "ωB97M(2)": -14.1, "CCSD(T)": -16.1}, "400 °C": {"ωB97M-V": -9.5, "PBE0-D3(BJ)": -11.3, "r²SCAN-D4": -11.9, "ωB97M(2)": -10.5, "CCSD(T)": -12.2}}, "spread_across_methods_in_powers_of_ten": {"100 °C": 5.0, "200 °C": 3.9, "300 °C": 3.2, "400 °C": 2.7}, "°C_at_which_the_ceiling_on_the_forward_rate_reaches_0.01_per_s": {"ωB97M-V": "over 800", "PBE0-D3(BJ)": "over 800", "r²SCAN-D4": "over 800", "ωB97M(2)": "over 800", "CCSD(T)": "over 800"}, "°C_at_which_CoI2 → CoI + I_alone_would_split_1%_of_10_Pa_of_its_reactant_at_equilibrium": {"ωB97M-V": 655, "PBE0-D3(BJ)": 735, "r²SCAN-D4": 770, "ωB97M(2)": 700, "CCSD(T)": 785}}, "species": [{"species": "CoI2", "spin_in_ωB97M-V": "quartet", "spins_relaxed_in_DFT": ["doublet", "quartet"], "in_PBE0-D3(BJ)": {"ligands": [{"ligand": "I", "count": 2, "distances_Å": {"Co–I": [2.408]}, "summed_bond_order": 0.79, "intrinsic_charge_e": -0.49}], "centre's_charge_e": {"intrinsic": 0.98, "Bader": 0.85}, "dipole_moment_D": 0.0, "highest_filled_level_eV": -7.9, "orbital_gap_eV": 4.06, "zero_point_energy_kJ_per_mol": 3.6, "entropy_at_298_K_J_per_mol_K": 321, "atoms_Å": "Co 0.000 0.000 0.000; I 0.628 2.007 1.171; I -0.629 -2.007 -1.172"}}, {"species": "CoI", "spin_in_ωB97M-V": "triplet", "spins_relaxed_in_DFT": ["singlet", "triplet", "quintet"], "other_low_spins'_electronic_energies_over_it_kJ_per_mol": {"broken-symmetry singlet": {"ωB97M-V": 75.6, "PBE0-D3(BJ)": 73.9, "r²SCAN-D4": 90.8, "ωB97M(2)": 69.9}}, "in_PBE0-D3(BJ)": {"ligands": [{"ligand": "I", "count": 1, "distances_Å": {"Co–I": [2.386]}, "summed_bond_order": 0.86, "intrinsic_charge_e": -0.48}], "centre's_charge_e": {"intrinsic": 0.48, "Bader": 0.45}, "atoms_Å": "Co 0.000 0.000 0.000; I -0.359 -2.028 -1.204"}}, {"species": "I", "spin_in_ωB97M-V": "doublet"}, {"species": "Co", "spin_in_ωB97M-V": "quartet", "spins_relaxed_in_DFT": ["doublet", "quartet"], "other_low_spins'_electronic_energies_over_it_kJ_per_mol": {"broken-symmetry doublet": {"ωB97M-V": 61.5, "PBE0-D3(BJ)": 53.2, "r²SCAN-D4": 45.7, "ωB97M(2)": 50.2}}}, {"species": "I2", "spin_in_ωB97M-V": "singlet", "in_PBE0-D3(BJ)": {"bond_lengths_Å": {"I–I": [2.65]}, "atoms_Å": "I 0.000 0.000 0.000; I 1.816 1.906 -0.337"}}], "relaxed_again_in_plane_waves": {"method": "From the same search, relaxed in rev-vdW-DF2 with the spin held, and with vibrations by finite differences. Its entropy is harmonic, at 1 bar, with softer modes raised to 50 cm⁻¹.", "species": [{"species": "CoI2", "in_rev-vdW-DF2": {"spin": "quartet", "entropy_at_298_K_J_per_mol_K": 332, "wavenumbers_cm⁻¹_(imaginary_as_negative)": "44 44 155 342"}, "other_low_spins'_electronic_energies_over_it_kJ_per_mol": {"doublet": {"rev-vdW-DF2": 65.3, "r²SCAN+rVV10": 68.7, "optB88-vdW": 62.6, "RPBE": 64.5}}}]}, "notes_on_the_results": {"doubts": ["ωB97M-V's energy of CoI2 → CoI + I is 37 kJ/mol below CCSD(T)'s 333 (both electronic), so the main value is unsure.", "CoI2 has a degenerate ground state, whose spin–orbit lowering (about 6 kJ/mol to first order) is treated only roughly, and may be off by half or more. Every method shares that error.", "CCSD(T) is unsure for CoI, whose T1 diagnostic is 0.042."]}, "run_times": ["search over shapes, conformers and spins, with the learned potential OrbMol-v2, 3 runs (2 to 3 atoms): 8 to 19 s each on 4 vCPUs (AMD EPYC).", "rev-vdW-DF2 relaxations and vibrations in plane waves, in the DFT code (3 atoms): 2,935 s on 8 vCPUs (AMD EPYC).", "single points in four functionals in plane waves, in the DFT code, 7 runs (1 to 3 atoms): 76 to 661 s each on 8 vCPUs (AMD EPYC).", "PBE0-D3(BJ) relaxations and vibrations, in the DFT code, 5 runs (1 to 3 atoms): 8 to 2,251 s each on 4 vCPUs (AMD EPYC).", "single points in four functionals, with PBE0's charges and bond orders, in the DFT code, 7 runs (1 to 3 atoms): 8 to 470 s each on 4 vCPUs (AMD EPYC).", "survey of the ways to fall apart, with the learned potential OrbMol-v2 (3 atoms): 65 s on 4 vCPUs (AMD EPYC).", "PBE0 single points without and with spin–orbit coupling, in the DFT code, 5 runs (1 to 3 atoms): 5 to 111 s each on 4 vCPUs (AMD EPYC).", "CCSD(T) in a triple-zeta basis, and MP2 in a quadruple-zeta one, in the DFT code, 2 runs (2 to 3 atoms): 7 to 123 s each on 8 vCPUs (AMD EPYC).", "CCSD(T) in a triple-zeta basis, and MP2 in a quadruple-zeta one, in the DFT code, 3 runs (1 to 2 atoms): 5 to 222 s each on 4 vCPUs (AMD EPYC).", "search for a saddle point, with the learned potential OrbMol-v2 (3 atoms): 48 s on 4 vCPUs (AMD EPYC).", "PBE0-D3(BJ) saddle search and vibrations, in the DFT code (3 atoms): 1,347 s on 4 vCPUs (AMD EPYC).", "ωB97M-V saddle search, relaxations and vibrations, in the DFT code (3 atoms): 3,252 s on 8 vCPUs (AMD EPYC)."]}